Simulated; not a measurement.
{"formula": "ZrRhSb", "space_group": "F-43m", "property": "point defect", "of": {"defect": "As on Sb's site"}, "method": {"name": "HSE06 supercell at one k-point, with the atoms held where r²SCAN left them after a search in PBEsol, and corrected for its size", "program": "VASP 6.6.1, with our DFT code for the band gap and the permittivities, and pydefect 0.10.1 for the correction"}, "notes": ["An electron that might trap itself beside it wasn't sought. Only the nearest neighbours are listed, so longer bonds may be left out.", "The remaining notes are on the crystal's structure and ground state.", "The gap in r²SCAN is typically 20 to 30% too narrow, by our tests."], "structure": {"cell": {"a": 6.296}, "sites": [["Zr", "4a", 0, 0, 0], ["Rh", "4c", 0.25, 0.25, 0.25], ["Sb", "4b", 0.5, 0.5, 0.5]], "relaxed_in": "r²SCAN", "starting_structure": "a calculated one from the Materials Project"}, "values": {"host_band_gap_eV": 1.54, "stable_charges": [0], "transition_levels": []}, "ground_state": {"method": "r²SCAN", "program": "our DFT code", "energy_above_hull_meV_per_atom": 0, "magnetic_order": "none"}, "notes_on_the_results": {"notes": ["Charges from +2 to −2 were calculated, in a supercell of 48 atoms whose images lie 10.9 Å apart. There, at one mean-value k-point, away from Γ, VASP relaxed 15 defect structures with PBEsol, and then, with r²SCAN, the best at each charge that the defect held. A relaxation stops, often at its first step in the second functional, once it is predicted to gain under 4 meV more in the first or 8 meV in the second, and that gain is counted. One that runs out of steps may have up to 50 meV left. The size correction (after Kumagai and Oba) uses a static permittivity of 22.", "VASP then ran HSE06 on one of the defect's structures and on the perfect cell, with the atoms held. Those are the states that were stable in r²SCAN or might become so, and the hybrid hasn't tested any other charge. The valence-band top is the perfect cell's highest level, moved by r²SCAN's step from its k-point to the true top, and the gap of 1.5 eV is HSE06's by our DFT code. These values leave out spin–orbit coupling, which narrows the ground state's gap by 0.05 eV.", "The defect is neutral at every Fermi level, with no level found in the gap. No positive state was found to be stable in the gap. No negative state was found to be stable in the gap.", "Counting from the valence-band top, the study from r²SCAN's energies, in the same gap, has no level in the gap.", "At a charge of 0, it has 4 Rh at 2.68 Å and 6 Zr at 3.11 Å, where Sb had 4 Rh at 2.73 Å and 6 Zr at 3.15 Å."], "on_the_method": {"known_error": "This sort of defect wasn't checked systematically, but donors' levels deeper than 0.1 eV were 0.3 eV from measured ones on average, and anion vacancies' 0.5 eV."}}, "run_times": {"this_property": ["Our DFT code, r²SCAN single point (3 atoms, 5×5×5 k-mesh): 5 s on 4 vCPUs (Intel Xeon).", "Our DFT code, HSE06 single point with band energies (3 atoms, 6×6×6 k-mesh, bands at 3 k-points): 20 s on 16 vCPUs (Intel Xeon).", "Our DFT code, r²SCAN single point with band energies (3 atoms, 7×7×7 k-mesh, bands at 4 k-points): 7 s on 4 vCPUs (Intel Xeon).", "Our DFT code, r²SCAN DFPT Γ-point phonons, permittivity and Born charges with their ground state (3 atoms, 6×6×6 k-mesh, further k-points of its own for the field's response): 19 s on 4 vCPUs (AMD EPYC).", "pydefect, finite-size charge corrections, 12 runs: 2 to 3 s each on 4 vCPUs (AMD EPYC), summing to 28 s.", "Its runs, timed or not, include those on the perfect crystal, and the semilocal search for the defect's structures."]}}